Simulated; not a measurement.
{"formula": "Pb2YSbO6", "space_group": "C2/c", "property": "lattice thermal conductivity", "of": {"temperature_K": 300}, "method": {"name": "the phonons' Boltzmann equation with three-phonon, four-phonon and isotope scattering, and wave-like tunnelling between branches, on forces from r²SCAN", "program": "The DFT code, phono3py 4.13 and FourPhonon 1.3, with our own scripts for the force constants", "known_error": "In our test of r²SCAN near 300 K on 7 crystals with such strongly damped phonons, it was typically a factor of 1.4 from the measured value, and mostly too low."}, "notes": ["The conductivity is a mean over directions, for the perfect lattice as it is at 0 K, whether or not that survives to this temperature.", "The force constants were fitted to the forces in 70 randomly displaced supercells, with Born charges found by perturbation theory with r²SCAN.", "The strongest bonds set the cubic forces' share, which says little of a loosely held atom.", "The carriers' medians are weighted by the heat that each mode carries, and that of the free path needn't be the product of the other two. These medians follow whichever modes still carry the heat, so more scattering can raise them.", "Branches are counted from the lowest at each wavevector.", "The phonons' mesh has 350 wavevectors, and a listed mode's share of the heat is that of all its equivalent wavevectors together. The modes nearest Γ also stand for the longer waves that the mesh misses, so their shares, and those of the lowest frequencies, depend on the mesh.", "Tunnelling between branches is in the conductivity, and is left out of the shares of the heat and of the medians.", "An element's sites are numbered in the order in which the structure lists them.", "Wavevectors q are in the reciprocal axes of the conventional cell.", "The vibrations are calculated without spin–orbit coupling, which can shift them with such heavy atoms.", "The remaining notes are on the crystal's structure and ground state.", "The gap in r²SCAN is typically 20 to 30% too narrow, by our tests.", "With spin–orbit coupling a gap in r²SCAN is usually too narrow, so it needn't be nearer the real one than the gap without."], "caution": "Some of these results are doubtful; see the notes after them.", "structure": {"cell": {"a": 10.228, "b": 5.858, "c": 10.189, "beta": 108.61}, "sites": [["Pb", "8f", 0.1325, 0.2134, 0.6274], ["Y", "4e", 0, 0.2531, 0.25], ["Sb", "4c", 0.25, 0.25, 0], ["O", "8f", 0.1006, 0.204, 0.085], ["O", "8f", 0.149, 0.0363, 0.85], ["O", "8f", 0.157, 0.4853, 0.3844]], "relaxed_in": "r²SCAN", "starting_structure": "a measured one from the Crystallography Open Database"}, "values": {"conductivity_W_per_m_K": 1.4, "conductivity_by_axis_W_per_m_K": {"a": 1.4, "b": 1.3, "c": 1.5}, "principal_conductivities_W_per_m_K": [1.3, 1.4, 1.5], "isotopically_pure_conductivity_W_per_m_K": 1.4, "conductivity_in_100_nm_grains_W_per_m_K": 1.2, "conductivity_by_axis_within_one_100_nm_grain_W_per_m_K": {"a": 1.2, "b": 1.1, "c": 1.3}, "frequency_below_which_heat_is_carried_in_100_nm_grains_cm-1": {"50%": 51, "90%": 246}, "percent_of_heat_by_the_lowest_three_branches_in_100_nm_grains": 51, "lattice_thermal_diffusivity_mm2_per_s": 0.59, "isochoric_heat_capacity_MJ_per_m3_K": 2.37, "heat_carriers": {"median_free_path_nm": 11, "median_speed_km_per_s": 2.1, "median_lifetime_ps": 6.5, "percent_of_heat_capacity_that_carries_half_the_heat": 0.56}, "frequency_below_which_heat_is_carried_cm-1": {"50%": 38, "90%": 222}, "percent_of_heat_by_frequency_cm-1": {"0 to 50": 59, "50 to 100": 12, "100 to 150": 8, "150 to 200": 9, "200 to 250": 5, "250 to 300": 0, "300 to 350": 2, "350 to 400": 1, "over 400": 5}, "percent_of_heat_by_branch": {"1": 19, "2": 25, "3": 16, "4": 1, "5": 1, "6": 1, "7 to 60": 37}, "modes_that_carry_the_most_heat": [{"branch": 3, "at": "q = (0, 0, 1/5)", "equivalent_wavevectors": 2, "frequency_cm-1": 35, "speed_km_per_s": 4.7, "lifetime_ps": 12, "percent_of_heat": 4.0}, {"branch": 3, "at": "q = (1/5, 0, 0)", "equivalent_wavevectors": 2, "frequency_cm-1": 31, "speed_km_per_s": 4.2, "lifetime_ps": 15, "percent_of_heat": 3.8}, {"branch": 2, "at": "q = (0, 0, 1/5)", "equivalent_wavevectors": 2, "frequency_cm-1": 20, "speed_km_per_s": 2.8, "lifetime_ps": 30, "percent_of_heat": 3.4}, {"branch": 2, "at": "q = (1/5, 0, 0)", "equivalent_wavevectors": 2, "frequency_cm-1": 19, "speed_km_per_s": 2.6, "lifetime_ps": 27, "percent_of_heat": 2.7}, {"branch": 3, "at": "q = (0, 1/7, 0)", "equivalent_wavevectors": 2, "frequency_cm-1": 33, "speed_km_per_s": 3.3, "lifetime_ps": 13, "percent_of_heat": 2.6}, {"branch": 2, "at": "q = (0, 1/7, 0)", "equivalent_wavevectors": 2, "frequency_cm-1": 23, "speed_km_per_s": 2.4, "lifetime_ps": 23, "percent_of_heat": 2.5}, {"branch": 3, "at": "q = (1/5, 0, −1/5)", "equivalent_wavevectors": 2, "frequency_cm-1": 38, "speed_km_per_s": 4.2, "lifetime_ps": 9.7, "percent_of_heat": 2.5}, {"branch": 2, "at": "q = (1/5, 0, −1/5)", "equivalent_wavevectors": 2, "frequency_cm-1": 20, "speed_km_per_s": 2.3, "lifetime_ps": 30, "percent_of_heat": 2.3}], "heat_capacity_weighted_anharmonic_linewidth_percent_of_frequency": 5.2, "cubic_forces_at_classical_thermal_displacements_percent_of_harmonic": 15, "four_phonon_percent_of_heat_carrying_phonons_scattering": 15, "tunnelling_percent_of_conductivity": 34}, "ground_state": {"method": "r²SCAN", "program": "dft", "energy_above_hull_meV_per_atom": 12, "magnetic_order": "none"}, "notes_on_the_results": {"notes": ["The direction of the lowest principal value lies along b.", "The conductivity would be 12% higher without four-phonon scattering, and unchanged in the relaxation-time approximation.", "Our own correction for the longest sound waves, which phono3py's mesh samples poorly, gives 11% of the conductivity.", "The grains' walls are taken to scatter every phonon. The conductivity in grains includes 0.48 W/(m K) of tunnelling, which was calculated again with the walls' scattering added to the modes' widths. The values by axis within one grain include tunnelling.", "Tunnelling isn't calculated again for the mean values without four-phonon scattering and with one isotope of each element, but is held at 0.48 W/(m K).", "By the fitted force constants, the lowest optical mode at Γ is 51 cm⁻¹, moving the atoms mostly along a, with 84% of its kinetic energy on Pb; and the lowest mode of the waves that double the cell, at the zone-boundary point q = (1, 0, 0), is 37 cm⁻¹, with 57% of its kinetic energy on O (24% on O2 and 18% on O1) and 39% on Pb. Under 40 cm⁻¹ the fit can be off by tens of cm⁻¹, and can hide a weak instability. A mode can be low because its atoms are heavy, so these shares needn't show which atom is held most loosely.", "At 300 K its phonons are strongly damped. Heat then also shifts their frequencies, which is left out, and can change the value by a third or more.", "A separate calculation of its harmonic spectrum, by frozen waves, found no imaginary mode at its own wavevectors."]}, "run_times": {"this_property": ["Drawing of randomly displaced supercells: 2 s on 4 vCPUs (Intel Xeon).", "r²SCAN single point, 72 runs: from 10 s (60 atoms, 3 k-points) to 4.7 min (100 atoms, 6 k-points) on 4 vCPUs, summing to 55 min.", "r²SCAN single point, 2 runs: 11 s (80 atoms, 3 k-points) and 23 s (100 atoms, 6 k-points) on 16 vCPUs.", "r²SCAN DFPT permittivity and Born charges with their ground state (20 atoms, 32 k-points, further k-points of its own for the field's response): 20 s on 16 vCPUs (AMD EPYC).", "phono3py and FourPhonon, phonon Boltzmann transport with three-phonon scattering and randomly sampled four-phonon processes, after a fit of force constants to given forces (20 atoms, 350 three-phonon q-points): 8.0 min on 16 vCPUs (AMD EPYC).", "Together these used 6.0 vCPU-hours."]}}